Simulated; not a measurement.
{"formula": "CsMoO(P2O7)", "space_group": "P2_1/c", "property": "relaxed structure and formation energy", "method": {"name": "r²SCAN+U (U = 2.7 eV on Mo)", "program": "dft", "known_error": "On oxides and halides with a U in our tests, it missed measured formation enthalpies by 0.03 eV per atom and volumes by 1% on average. Its competing phases and elements may have used any of our builds. Put on one zero, their energies agreed within 0.13 meV per atom in nine of ten, but about one magnetic run in fifty ended in another state."}, "notes": ["A learned potential took the relaxation's first steps, and DFT finished it. No distortion of lower symmetry was looked for, except any that an order of spins or orbitals brings, so the crystal may be unstable against one.", "The hull is built from a list of measured and predicted phases of these elements, in the same method. Most of those were relaxed by a learned potential and then loosely by DFT, which in a few left the potential's cell as it was.", "The energies of the metals with a U, and of O₂, F₂ and Cl₂, each have a shift that is fitted to measured formation enthalpies.", "A label such as P1 counts that element's sites, in the structure's order.", "The formation energy is relative to bcc Cs, Mo's fitted energy, black P (measured enthalpies usually start from red P or else from white P, which lies higher) and O₂'s fitted energy.", "Our list of phases has no other structure of this formula, so none was compared.", "Its gap is called direct or indirect in the zone of the magnetic cell, which is twice as large as the crystal's primitive cell and folds its bands.", "The gap in r²SCAN+U may be too narrow, but a U on Mo or W can also open a gap in a crystal that is really a metal.", "r²SCAN+U can choose the wrong magnetic order, or give one to a crystal that really has none.", "A U can give moments to a compound with one d electron that really has none, as it does the metal SrVO₃, and VO₂, whose ions really pair."], "caution": "Some of these results are doubtful; see the notes after them.", "values": {"formation_energy_eV_per_atom": -2.399, "energy_above_hull_meV_per_atom": 0, "band_gap_eV": 2.68, "gap_is_direct": true, "least_direct_gap_eV": 2.68, "density_g_per_cm3": 3.76, "volume_Å3_per_atom": 15.42, "magnetic_order": "antiferromagnetic", "kind_of_order_is_decided_in_this_method": true, "net_moment_μB_per_formula_unit": 0.0, "dimensions_of_bonding": 3, "is_polar": false, "nearest_neighbours_Å": {"P–O": 1.48, "Mo–O": 1.67, "Cs–O": 3.13}, "neighbours": {"Cs": "14 O at 3.13 to 3.93 Å [3 more O at 4.27 to 4.33 Å]", "Mo": "6 O (1 at 1.67 and 5 at 2.01 to 2.21 Å) [MoO₆ octahedron, uneven bonds, angles 80 to 101°]", "P1 and P2": "4 O at 1.48 to 1.61 Å", "O1": "2 P at 1.60 and 1.61 Å (139° apart) and 1 Cs at 3.45 Å", "O2": "1 P at 1.48 Å and 3 Cs (2 at 3.13 and 1 at 3.16 Å)", "O3": "1 P at 1.53 Å, 1 Mo at 2.06 Å (P–O–Mo 138°) and 1 Cs at 3.89 Å", "O4": "1 P at 1.53 Å, 1 Mo at 2.01 Å (P–O–Mo 143°) and 1 Cs at 3.34 Å", "O5": "1 P at 1.55 Å, 1 Mo at 2.03 Å (P–O–Mo 128°) and 2 Cs at 3.38 and 3.79 Å", "O6": "1 P at 1.52 Å and 1 Mo at 2.01 Å (P–O–Mo 152°)", "O7": "1 P at 1.51 Å, 1 Mo at 2.21 Å (P–O–Mo 129°) and 2 Cs at 3.42 and 3.61 Å", "O8": "1 Mo at 1.67 Å and 3 Cs (1 at 3.34, 1 at 3.59 and 1 at 3.67 Å)"}, "shortest_distances_of_other_pairs_Å": {"Cs–P": 3.72}, "lowest_mixture_of_other_formulas": [{"formula": "CsMo2O2(PO4)(P2O7)", "space_group": "P2_1", "share_of_atoms": 0.792, "formation_energy_eV_per_atom": -2.348, "structure_is_from": "the Materials Project"}, {"formula": "CsPO3", "space_group": "P2_1/c", "share_of_atoms": 0.208, "formation_energy_eV_per_atom": -2.541, "structure_is_from": "the Materials Project"}], "energy_above_that_mixture_meV_per_atom": -10}, "measured": ["Measured at an unlisted temperature: a = 5.134 Å, b = 11.707 Å, c = 12.963 Å and β = 111.55° (Guesdon et al., Journal of Solid State Chemistry, 1994; COD 1001618). The relaxed volume is 2.1% larger. In the measured cell, the relaxed fractional coordinates put every atom within 0.13 Å of its measured place.", "Measured: volume 15.10 Å³/atom (diffraction)."], "structure": {"cell": {"a": 5.16, "b": 11.869, "c": 12.99, "beta": 111.51}, "sites": [["Cs", "4e", 0.2193, 0.1557, 0.4497], ["Mo", "4e", 0.4507, 0.5492, 0.6895], ["P", "4e", 0.0418, 0.6719, 0.8069], ["P", "4e", 0.1388, 0.6006, 0.4165], ["O", "4e", 0.1296, 0.6975, 0.33], ["O", "4e", 0.1483, 0.6046, 0.91], ["O", "4e", 0.161, 0.0684, 0.1014], ["O", "4e", 0.1617, 0.6435, 0.7184], ["O", "4e", 0.279, 0.1783, 0.7486], ["O", "4e", 0.2876, 0.5065, 0.3817], ["O", "4e", 0.2894, 0.6444, 0.5322], ["O", "4e", 0.4453, 0.5278, 0.1944]], "relaxed_in": "r²SCAN+U (U = 2.7 eV on Mo)", "before_relaxation": {"source": "a measured one from the Crystallography Open Database", "space_group": "P2_1/c", "cell": {"a": 5.134, "b": 11.707, "c": 12.963, "beta": 111.55}, "sites": [["Cs", "4e", 0.2176, 0.1633, 0.4488], ["Mo", "4e", 0.4532, 0.5454, 0.6897], ["P", "4e", 0.0455, 0.6668, 0.8101], ["P", "4e", 0.1404, 0.6028, 0.4185], ["O", "4e", 0.1351, 0.7014, 0.3341], ["O", "4e", 0.1489, 0.5989, 0.9119], ["O", "4e", 0.16, 0.0717, 0.1], ["O", "4e", 0.1723, 0.6379, 0.7233], ["O", "4e", 0.2718, 0.175, 0.7458], ["O", "4e", 0.2866, 0.5083, 0.3836], ["O", "4e", 0.2869, 0.6455, 0.5339], ["O", "4e", 0.4351, 0.5362, 0.1971]]}}, "notes_on_the_results": {"notes": ["Through its 6 O, Mo shares corners with 5 P. Through its 4 O, P1 shares corners with 2 Mo and 1 P (P–O–P 139°). Through its 4 O, P2 shares corners with 3 Mo and 1 P (P–O–P 139°). That count leaves out Cs.", "The relaxed crystal is itself among the listed phases, one from the Materials Project, and the Materials Project or the COD lists a sample in its space group.", "Occupations of the d shells' natural orbitals, out of 1 for each spin, with U = 2.7 eV on Mo: Mo, majority 0.98, 0.41, 0.36 × 2, 0.32 and minority 0.39, 0.32, 0.30 × 2, 0.16.", "The electrons with a U may settle in several states, and this is the lowest that a search found in this cell."]}, "run_times": {"relaxation_and_ground_state": ["The learned potential PET-MAD, first guess at the structure, which DFT may not use (48 atoms): 22 s on 4 vCPUs (AMD EPYC).", "r²SCAN+U single point, 21 runs (spin-polarised): from 18 s (48 atoms, 12 k-points, light settings) to 2.2 min (48 atoms, 72 k-points) on 16 vCPUs (AMD EPYC), summing to 11 min.", "r²SCAN+U single point (48 atoms, 12 k-points, light settings): 25 s on 4 vCPUs (AMD EPYC).", "r²SCAN+U search for the lowest filling of the orbitals (48 atoms, 4 k-points, spin-polarised, light settings): 4.3 min on 4 vCPUs (AMD EPYC).", "r²SCAN+U search for the lowest filling of the orbitals (96 atoms, 4 k-points, spin-polarised, light settings): 46 s on 16 vCPUs (AMD EPYC).", "r²SCAN+U relaxation (48 atoms, 12 k-points, spin-polarised, 7 steps): 53 s on 16 vCPUs (AMD EPYC).", "r²SCAN+U single point with band energies, 2 runs (96 atoms, 36 k-points, spin-polarised): 1.8 min (bands at 33 k-points) and 2.4 min (bands at 28 k-points) on 16 vCPUs (AMD EPYC).", "Together these used 4.9 vCPU-hours."]}}